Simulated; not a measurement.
{"formula": "Hf2PdZn16", "space_group": "R3m", "property": "relaxed structure and formation energy", "method": {"name": "r²SCAN", "program": "dft", "known_error": "On alloys and other crystals with few anions or none in our tests, it missed measured formation enthalpies by 0.05 eV per atom and volumes by 1.5% on average. Its competing phases and elements may have used any of our builds. Put on one zero, their energies agreed within 0.13 meV per atom in nine of ten, but about one magnetic run in fifty ended in another state."}, "notes": ["A learned potential took the relaxation's first steps, and DFT finished it. No distortion of lower symmetry was looked for, except any that an order of spins or orbitals brings, so the crystal may be unstable against one.", "The values with spin–orbit coupling rest on a further run, with no atom moved. All the others leave it out.", "The hull is built from a list of measured and predicted phases of these elements, in the same method. Most of those were relaxed by a learned potential and then loosely by DFT, which in a few left the potential's cell as it was.", "In our tests the cohesive energies of 22 transition metals missed by 0.4 eV per atom on average, and a compound carries its elements' errors in proportion.", "The states at the Fermi level are averaged over about 0.1 eV.", "A label such as Hf1 counts that element's sites, in the structure's order.", "The formation energy is relative to hcp Hf, fcc Pd (ferromagnetic in r²SCAN, unlike the real metal; the moments lower that metal by about 10 meV per Pd atom) and hcp Zn.", "Our list of phases has no other structure of this formula, so none was compared."], "values": {"formation_energy_eV_per_atom": -0.189, "energy_above_hull_meV_per_atom": 23, "cohesive_energy_eV_per_atom": 2.31, "band_gap_eV": 0.0, "states_at_fermi_level_per_eV_per_atom": 0.27, "unenhanced_sommerfeld_coefficient_mJ_per_K2_per_mol_of_atoms": 0.64, "density_g_per_cm3": 9.05, "volume_Å3_per_atom": 14.58, "magnetic_order": "none", "formation_energy_with_spin_orbit_eV_per_atom": -0.187, "band_gap_with_spin_orbit_eV": 0.0, "states_at_fermi_level_with_spin_orbit_per_eV_per_atom": 0.27, "dimensions_of_bonding": 3, "is_polar": true, "nearest_neighbours_Å": {"Zn–Zn": 2.45, "Pd–Zn": 2.62, "Hf–Zn": 2.94, "Hf–Pd": 3.0}, "neighbours": {"Hf1": "19 Zn at 2.94 to 3.31 Å", "Hf2": "1 Pd at 3.00 Å and 18 Zn at 3.05 to 3.39 Å", "Pd": "13 Zn at 2.62 to 2.88 Å and 1 Hf at 3.00 Å", "Zn1": "1 Pd at 2.62 Å, 12 Zn (3 at 2.62, 3 at 2.80 and 6 at 2.93 Å) and 1 Hf at 2.94 Å", "Zn2": "8 Zn at 2.45 to 2.69 Å, 1 Pd at 2.77 Å and 3 Hf (1 at 3.08, 1 at 3.19 and 1 at 3.39 Å)", "Zn3": "9 Zn at 2.50 to 2.62 Å, 1 Pd at 2.64 Å and 2 Hf at 3.29 and 3.31 Å [icosahedron]", "Zn4": "9 Zn at 2.45 to 2.80 Å and 3 Hf (1 at 3.06, 1 at 3.27 and 1 at 3.31 Å) [distorted icosahedron]", "Zn5": "9 Zn at 2.50 to 2.93 Å, 1 Pd at 2.88 Å and 2 Hf at 3.05 Å"}, "lowest_mixture_of_other_formulas": [{"formula": "Hf5Zn39", "space_group": "C2/m", "share_of_atoms": 0.623, "formation_energy_eV_per_atom": -0.155, "structure_is_by_analogy": true}, {"formula": "PdZn3", "space_group": "I4/mmm", "share_of_atoms": 0.21, "formation_energy_eV_per_atom": -0.376, "structure_is_from": "the Materials Project"}, {"formula": "Hf6Zn23", "space_group": "Fm-3m", "share_of_atoms": 0.167, "formation_energy_eV_per_atom": -0.219, "structure_is_from": "Alexandria"}], "energy_above_that_mixture_meV_per_atom": 23}, "structure": {"cell": {"a": 8.668, "c": 12.769}, "sites": [["Hf", "3a", 0, 0, 0], ["Hf", "3a", 0, 0, 0.3296], ["Pd", "3a", 0, 0, 0.5642], ["Zn", "3a", 0, 0, 0.7694], ["Zn", "9b", 0.1632, 0.8368, 0.1464], ["Zn", "9b", 0.1665, 0.8335, 0.4967], ["Zn", "9b", 0.1747, 0.8253, 0.8464], ["Zn", "18c", 0.0345, 0.3675, 0.3292]], "relaxed_in": "r²SCAN", "before_relaxation": {"source": "a calculated one from the Alexandria database", "space_group": "R3m", "cell": {"a": 8.775, "c": 12.983}, "sites": [["Hf", "3a", 0, 0, 0], ["Hf", "3a", 0, 0, 0.3332], ["Pd", "3a", 0, 0, 0.5644], ["Zn", "3a", 0, 0, 0.7711], ["Zn", "9b", 0.1642, 0.8358, 0.1458], ["Zn", "9b", 0.1674, 0.8326, 0.4985], ["Zn", "9b", 0.1771, 0.8229, 0.8489], ["Zn", "18c", 0.0346, 0.3674, 0.3305]]}}, "notes_on_the_results": {"notes": ["No lower state came from starting with parallel or opposed spins."]}, "run_times": {"relaxation_and_ground_state": ["The learned potential PET-MAD, first guess at the structure, which DFT may not use (19 atoms): 12 s on 4 vCPUs (AMD EPYC).", "r²SCAN single point, 7 runs (19 atoms): from 22 s (112 k-points, light settings) to 51 s (112 k-points, spin-polarised, light settings) on 4 vCPUs (Intel Xeon), summing to 4.4 min.", "r²SCAN single point, 5 runs: from 26 s (19 atoms, 400 k-points) to 68 s (38 atoms, 64 k-points, spin-polarised, light settings) on 16 vCPUs (Intel Xeon), summing to 3.6 min.", "r²SCAN relaxation (19 atoms, 175 k-points, 4 steps): 28 s on 16 vCPUs (Intel Xeon).", "r²SCAN single point with band energies (19 atoms, 175 k-points, bands at 98 k-points): 38 s on 16 vCPUs (Intel Xeon).", "r²SCAN single point with density of states (19 atoms, 80 k-points, 640-point k-mesh for the density of states): 20 s on 16 vCPUs (Intel Xeon).", "r²SCAN+SOC single point with density of states (19 atoms, 80 k-points, 640-point k-mesh for the density of states): 93 s on 16 vCPUs (Intel Xeon).", "Together these used 2.1 vCPU-hours."]}}